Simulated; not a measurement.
{"formula": "BaMoF6", "space_group": "P-1", "property": "shifts of the vibrations at Γ with pressure", "method": {"name": "harmonic modes at Γ, from force constants by displacements in r²SCAN+U, in cells with 2% less and more volume, with the shape and atoms relaxed, in the same magnetic order", "program": "The DFT code, with our own scripts for the modes and their slopes", "known_error": "We haven't tested a magnet's slopes against measurement, but in 14 insulators without moments, half of 62 measured slopes, all under 10 cm⁻¹ per GPa, were met within 0.4."}, "notes": ["A Grüneisen parameter is −d ln ν/d ln V, and a slope is that times the frequency over the bulk modulus, both at zero pressure and 0 K.", "In our tests, two codes' Grüneisen parameters differed by up to 0.15 for lines above 170 cm⁻¹, and mostly by up to 0.4 for those from 90 to 150, and none under 90 was compared. For a line near 90 cm⁻¹ that pressure softens fast, they were −5.9 and −4.4.", "Polar modes are taken at their transverse frequencies.", "The cell's angles change too, so the axes' changes needn't add up to the volume's.", "The remaining notes are on the crystal's structure and ground state.", "The gap in r²SCAN+U may be too narrow, but a U on Mo or W can also open a gap in a crystal that is really a metal.", "r²SCAN+U can choose the wrong magnetic order, or give one to a crystal that really has none.", "With a U, an order of the d orbitals can distort a crystal far more than it really does."], "caution": "The crystal's structure or ground state is in some doubt; see the notes after the results.", "structure": {"cell": {"a": 4.779, "b": 4.976, "c": 5.019, "alpha": 96.97, "beta": 97.14, "gamma": 97.62}, "sites": [["Ba", "1a", 0, 0, 0], ["Mo", "1h", 0.5, 0.5, 0.5], ["F", "2i", 0.1662, 0.5687, 0.2698], ["F", "2i", 0.2682, 0.1707, 0.5674], ["F", "2i", 0.4355, 0.7395, 0.8339]], "relaxed_in": "r²SCAN+U (U = 2.7 eV on Mo)", "starting_structure": "a calculated one, made by putting other elements into a structure from the Materials Project or the Crystallography Open Database and relaxing it with the learned potential PET-OMat"}, "values": {"highest_mode_slope_cm-1_per_GPa": 3.0, "highest_mode_gruneisen_parameter": 0.21, "least_gruneisen_parameter_of_modes_from_50_cm-1": 0.15, "modes": [{"frequency_cm-1": 94, "symmetry": "Au", "allowed_in": "infrared", "gruneisen_parameter": 3.2, "slope_cm-1_per_GPa": 7.1, "kinetic_energy_and_motion": "Ba 59%, F 27%"}, {"frequency_cm-1": 98, "symmetry": "Ag", "allowed_in": "Raman", "gruneisen_parameter": 7.0, "slope_cm-1_per_GPa": 16.1, "kinetic_energy_and_motion": "F 100%; turns MoF₆ groups"}, {"frequency_cm-1": 101, "symmetry": "Au", "allowed_in": "infrared", "gruneisen_parameter": 2.5, "slope_cm-1_per_GPa": 5.9, "kinetic_energy_and_motion": "Ba 60%, F 23%, Mo 18%"}, {"frequency_cm-1": 110, "symmetry": "Au", "allowed_in": "infrared", "gruneisen_parameter": 2.8, "slope_cm-1_per_GPa": 7.1, "kinetic_energy_and_motion": "Ba 58%, F 31%"}, {"frequency_cm-1": 134, "symmetry": "Ag", "allowed_in": "Raman", "gruneisen_parameter": 3.4, "slope_cm-1_per_GPa": 10.7, "kinetic_energy_and_motion": "F 100%; turns MoF₆ groups"}, {"frequency_cm-1": 158, "symmetry": "Ag", "allowed_in": "Raman", "gruneisen_parameter": 2.8, "slope_cm-1_per_GPa": 10.4, "kinetic_energy_and_motion": "F 100%; turns MoF₆ groups"}, {"frequency_cm-1": 169, "symmetry": "Au", "allowed_in": "infrared", "gruneisen_parameter": 0.2, "slope_cm-1_per_GPa": 0.6, "kinetic_energy_and_motion": "F 81%, Mo 18%; bends MoF₆ groups"}, {"frequency_cm-1": 193, "symmetry": "Au", "allowed_in": "infrared", "gruneisen_parameter": 1.09, "slope_cm-1_per_GPa": 4.9, "kinetic_energy_and_motion": "F 93%; bends MoF₆ groups"}, {"frequency_cm-1": 207, "symmetry": "Au", "allowed_in": "infrared", "gruneisen_parameter": 0.51, "slope_cm-1_per_GPa": 2.5, "kinetic_energy_and_motion": "F 90%; bends MoF₆ groups"}, {"frequency_cm-1": 215, "symmetry": "Au", "allowed_in": "infrared", "gruneisen_parameter": 0.27, "slope_cm-1_per_GPa": 1.3, "kinetic_energy_and_motion": "F 81%, Mo 19%; bends MoF₆ groups"}, {"frequency_cm-1": 217, "symmetry": "Ag", "allowed_in": "Raman", "gruneisen_parameter": 0.87, "slope_cm-1_per_GPa": 4.4, "kinetic_energy_and_motion": "F 100%; bends MoF₆ groups"}, {"frequency_cm-1": 227, "symmetry": "Ag", "allowed_in": "Raman", "gruneisen_parameter": 1.25, "slope_cm-1_per_GPa": 6.7, "kinetic_energy_and_motion": "F 100%; bends MoF₆ groups"}, {"frequency_cm-1": 247, "symmetry": "Au", "allowed_in": "infrared", "gruneisen_parameter": 0.68, "slope_cm-1_per_GPa": 3.9, "kinetic_energy_and_motion": "F 91%; bends MoF₆ groups"}, {"frequency_cm-1": 275, "symmetry": "Ag", "allowed_in": "Raman", "gruneisen_parameter": 0.8, "slope_cm-1_per_GPa": 5.1, "kinetic_energy_and_motion": "F 100%; bends MoF₆ groups"}, {"frequency_cm-1": 288, "symmetry": "Au", "allowed_in": "infrared", "gruneisen_parameter": 0.53, "slope_cm-1_per_GPa": 3.6, "kinetic_energy_and_motion": "F 76%, Mo 24%; bends MoF₆ groups"}, {"frequency_cm-1": 480, "symmetry": "Au", "allowed_in": "infrared", "gruneisen_parameter": 0.39, "slope_cm-1_per_GPa": 4.4, "kinetic_energy_and_motion": "F 67%, Mo 33%; stretches Mo–F antisymmetrically"}, {"frequency_cm-1": 493, "symmetry": "Ag", "allowed_in": "Raman", "gruneisen_parameter": 0.38, "slope_cm-1_per_GPa": 4.3, "kinetic_energy_and_motion": "F 100%; stretches Mo–F antisymmetrically"}, {"frequency_cm-1": 517, "symmetry": "Ag", "allowed_in": "Raman", "gruneisen_parameter": 0.31, "slope_cm-1_per_GPa": 3.7, "kinetic_energy_and_motion": "F 100%; stretches Mo–F antisymmetrically"}, {"frequency_cm-1": 528, "symmetry": "Au", "allowed_in": "infrared", "gruneisen_parameter": 0.15, "slope_cm-1_per_GPa": 1.9, "kinetic_energy_and_motion": "F 72%, Mo 28%; stretches Mo–F antisymmetrically"}, {"frequency_cm-1": 533, "symmetry": "Au", "allowed_in": "infrared", "gruneisen_parameter": 0.3, "slope_cm-1_per_GPa": 3.7, "kinetic_energy_and_motion": "F 71%, Mo 29%; stretches Mo–F antisymmetrically"}, {"frequency_cm-1": 609, "symmetry": "Ag", "allowed_in": "Raman", "gruneisen_parameter": 0.21, "slope_cm-1_per_GPa": 3.0, "kinetic_energy_and_motion": "F 100%; stretches Mo–F symmetrically"}], "bulk_modulus_GPa": 43, "percent_change_of_axes_for_1_percent_of_volume": {"a": 0.29, "b": 0.39, "c": 0.35}}, "ground_state": {"method": "r²SCAN+U", "program": "dft", "energy_above_hull_meV_per_atom": 0, "magnetic_order": "ferromagnetic", "kind_of_order_is_decided_in_this_method": false}, "notes_on_the_results": {"notes": ["A separate calculation of its harmonic spectrum, by frozen waves, found no imaginary mode at its own wavevectors.", "The remaining notes are on the crystal's structure and ground state.", "The crystal's relaxation began in space group R-3m with 8 atoms in the primitive cell, and didn't keep that symmetry.", "The magnetic order is undecided, since the lowest states are too close to rank with confidence.", "The gap depends on the order: in r²SCAN+U and on the same k-points, another state, with opposed spins and no net moment, has a gap that is 0.09 eV wider."]}, "run_times": {"this_property": ["r²SCAN+U relaxation in a fixed cell, 11 runs (8 atoms, 360 k-points, spin-polarised): from 15 s (1 step) to 66 s (6 steps) on 16 vCPUs (AMD EPYC), summing to 7.7 min.", "r²SCAN+U finite-difference Γ-point phonons with their ground state, 3 runs (8 atoms, 144 k-points, spin-polarised): 1.8 to 3.7 min each on 16 vCPUs, summing to 8.6 min.", "Together these used 4.4 vCPU-hours."]}}